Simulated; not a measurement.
{"title": "A matched pair for the selective deposition of HfO₂: Hf(OtBu)₄, with no inhibitor, on Cu(111) and on InGaZnO₄", "precursor": "Hf(OtBu)₄ [tetrakis(tert-butoxo)hafnium]", "series": ["Selective deposition: each precursor, with no inhibitor, on two surfaces. The first is bare Cu(111), and the second is amorphous InGaZnO₄ with 6.9 OH per nm²", "Selective deposition: Hf(OtBu)₄ [tetrakis(tert-butoxo)hafnium], with no inhibitor, on two surfaces. The first is bare Cu(111), and the second is each member in turn"], "method": "Plane-wave PAW DFT, on periodic slabs. Learned potentials quenched any glass and proposed the poses and paths, and r²SCAN+rVV10 refined the lowest, so it gives the structures, bond lengths and charges. The other functionals' energies are single points on those structures, with hybrids only where the slab has a gap. A lower pose or path may exist, and only a few sorts of first reaction were searched.", "known_errors": "Such calculations failed our test of whether they predict a measured selectivity. A kinetic rule, which we fixed beforehand, turned their energies into a call of growth on one surface, on the other, or with no selectivity. It was right for 22 of 50 published cases (44%), where always saying “no selectivity” is right for 25. Of the 25 selective cases it got 6 and had 3 backwards, and it called 9 of the other 25 selective. Where all the functionals agreed it was right for 19 of 38. On 24 further cases it got 11, as does that same guess. This tests the slabs, the energies and that rule together, and says nothing of any one energy's accuracy. The simpler comparisons of rates that are given here weren't tested themselves, and neither they nor the methods' agreement should be read as a forecast of whether or where a film grows. Each surface is one small, ideal patch, which is taken to stay as it is. A rate is that of the most reactive site that was found, however scarce, so a face with few such sites can seem as reactive as one with many. Steps, grain boundaries, dirt, later reactions, the precursor's decomposition in the gas and the growth of nuclei are left out, so a ratio of first steps' rates isn't a film's selectivity. This method's transition states missed our check against measurements: r²SCAN+rVV10 put 18 of 19, mostly of small molecules on silicon and metals, lower against the gas than experiments do, and was off by 0.38 eV on average (76% of their mean size, or 3.7 decades in a rate at 250 °C), and rev-vdW-DF2 by 0.30 eV (59%). A second check judged r²SCAN+rVV10's mean errors by pass marks that we fixed beforehand. Its measurements are mostly of small molecules, and its desorptions mostly of weakly bound ones, near 200 K. The 55 free-energy barriers to desorption from metals were 22% off, mostly too high, which passes, but is no better than guessing one value for all (rev-vdW-DF2 was 30% off, mostly too low, and misses). Without Au and Ag r²SCAN+rVV10's error is 32%, which would miss. The 31 on bare oxides and graphite were 18% off, which passes (rev-vdW-DF2 was 29% off, and misses). The 20 prefactors of desorption were 1.5 decades off, mostly too high, which only just passes, but is no better than guessing one value for all. The 16 free-energy barriers to a first reaction on metals were 26% off, mostly too low, which misses (rev-vdW-DF2 was 26% off, mostly too low, and misses). The 14 free-energy barriers to a layer's decomposition on metals were 51% off, mostly too high, which misses, and is no better than guessing one value for all (rev-vdW-DF2 was 50% off, and misses). The worst was four times too high, in a perfect layer that left its fragments no free site, and 3 more layers gave no value. The 10 chances that a precursor reacts at a collision were 4.2 decades off, too high in 8, which misses, and is no better than guessing one value for all (rev-vdW-DF2 was 4.0 decades off, too high in 8, and misses). About half of those references are our estimates from the dose that saturates a face, whereas the calculation is for its best site. The 12 chances that H₂ or CH₄ reacts at a collision with a metal were 1.6 decades off, too high in 12, which passes (rev-vdW-DF2 was 1.0 decades off, too high in 10, and passes). The 43 full layers' densities were 27% off, which misses. On metals the outcome was right for 42 of 43 molecules that react on heating, and 18 of 27 that leave whole, which misses. Another 5 of its slowest cases hadn't ended. No rate was checked for a precursor of Mo, Ru or Hf, on a native oxide, or for any precursor on a layer. The InGaZnO₄ slab isn't in its lowest form. The values here count from the slab as it was prepared, unless they say otherwise.", "definitions": "Energies are electronic ones, in eV, with no zero-point term. A binding energy, a top and a reaction energy count from the surface and the molecule apart, and are negative where they lie lower. A reaction's top is its highest saddle, or what stands in for one, and its products may lie higher still. Its barrier is that top above the whole molecule's bound state, as it's given. No barrier was searched between that state and the gas or a path's start, so the desorption barrier is taken as the binding's size. A reaction's values are those of the site where its path was followed, and its product may lie lower at another. A table of the fastest reaction's rates takes each method's own fastest at each temperature. A star marks what is bound to the surface, and ·H a molecule or ligand that has taken up a hydrogen.", "rates": {"about": "Rates are by transition-state theory, from each named method's energies on r²SCAN+rVV10's structures, with a value for each temperature. The spread is the range of the methods' logarithms. rev-vdW-DF2 and optB88-vdW are close kin, so their agreement shows little. Gases are ideal, with their translation, rigid rotation, symmetry number and spin. Calculated vibrations are r²SCAN+rVV10's harmonic ones, of the whole molecule and of the surface's light atoms that it engages. A small imaginary one counts as real, and any under 50 cm⁻¹ is raised to that. Estimated vibrations come from a rule of ours, which turns a gas's rigid motions into soft vibrations and is fitted to calculated ones, so their prefactors are only typical ones. On 919 calculated states, most of them outside that fit, it misses the free energy's thermal part by 12% on average (about 13-fold in a rate at 280 °C), and by far more with bulky ligands, so it's shifted to match a like calculated state where there is one. Every site is taken to cover 0.2 nm², to match the calculated one, to ignore its neighbours and to trap each molecule that strikes it while it's empty. Desorption follows from that by detailed balance. “At once” marks a constant over kT/h, about 10¹³ s⁻¹, where this theory fails and no spread is given. A reaction's rate is how fast an unreacted site is converted for good, if that were its only reaction. A product can fall back until its by-product leaves, or until a further step uses it up, which is assumed to take a second. Only the time that a site spends unreacted is counted, so a rate can exceed that step's. An H atom that splits off an arriving molecule on a metal is assumed not to return. The rate includes the wait for a molecule, so it can't exceed the collisions, and methods that all reach that limit may still differ on the barrier. Tunnelling, other conformers and a weakly bound molecule's free gliding are left out, so the spread isn't the whole error. These are single steps on an ideal face, and not rates of growth.", "celsius": [150, 250, 350], "pressures_Pa": {"precursor": 10}}, "surfaces": {"Cu(111)": {"is": "bare Cu(111)", "work_function_eV": {"r²SCAN+rVV10": 4.94}}, "InGaZnO₄": {"is": "amorphous InGaZnO₄ with 6.9 OH per nm²", "note": "This is one patch of 1.2 nm² of one glass, whose sites differ from each other and from other patches'.", "slab's_band_edges_from_the_vacuum_eV": {"r²SCAN+rVV10": {"highest_filled": -5.87, "lowest_empty": -3.97}, "HSE06-D3(BJ)": {"highest_filled": -6.69, "lowest_empty": -3.65}}}}, "precursor_on_the_clean_surfaces": {"Cu(111)": {"cell": "1.48 nm², 108 atoms before the gas, 3×3 k-points and 540 eV", "whole_molecule": {"held_by": "4 bonds between its Hf and the face's Cu and 2 bonds between its O and the face's Cu", "shortest_distances_Å": {"its Hf to the face's Cu": 2.94, "its O to the face's Cu": 2.05}, "its_most_stretched_bond": "Hf–O, by 10%", "bader_charge_of_the_bound_molecule_e": -0.1, "binding_energy_eV": {"r²SCAN+rVV10": -1.62, "rev-vdW-DF2": -0.87, "optB88-vdW": -1.29, "spread": "0.75 eV (46%)"}, "vibrations": "calculated", "desorption": {"log10_prefactor_per_second_at_250_C": 22.0, "log10_rate_constant_per_second": {"r²SCAN+rVV10": [2.8, 6.5, 8.9], "rev-vdW-DF2": [11.7, "at once", "at once"], "optB88-vdW": [6.7, 9.7, 11.6], "spread": [8.9, null, null]}}}, "fastest_reaction_by_r²SCAN+rVV10_at_250_C": {"equation": "Hf(OtBu)₄ → Hf(OtBu)₃* + OtBu*", "doubts": ["Some of these results are doubtful; see the notes after them."], "sort": "scission of its Hf–OtBu bond", "lengths_at_its_top_Å": {"Hf–O, parting": 3.09}, "bader_charge_of_the_gas's_atoms_at_its_end_e": -0.12, "barrier_eV": {"r²SCAN+rVV10": 0.59, "rev-vdW-DF2": 0.52, "optB88-vdW": 0.53, "spread": "0.07 eV (12%)"}, "top_eV": {"r²SCAN+rVV10": -1.03, "rev-vdW-DF2": -0.35, "optB88-vdW": -0.76, "spread": "0.68 eV (66%)"}, "reaction_energy_eV": {"r²SCAN+rVV10": -1.97, "rev-vdW-DF2": -1.26, "optB88-vdW": -1.66, "spread": "0.71 eV (36%)"}, "vibrations": "calculated", "log10_prefactor_per_second_at_250_C": 13.8, "notes_on_the_results": {"doubts": ["By r²SCAN+rVV10 at 250 °C its product mostly falls back, so its rate rests on the assumed further step, and would be higher if that is quicker, as when its parts move apart on the metal or one of them desorbs.", "On its path the molecule comes near its periodic image, so the values include that contact.", "Its reaction energy is that of a lower form of the product, to which no way was calculated."]}}, "log10_rate_of_the_fastest_reaction_per_site_per_second": {"r²SCAN+rVV10": [4.1, 3.0, 0.1], "rev-vdW-DF2": [-1.0, -3.8, -5.7], "optB88-vdW": [3.6, 0.0, -2.5], "spread": [5.1, 6.8, 5.8]}, "other_reactions": [{"equation": "Hf(OtBu)₄ → C₁₆H₃₅HfO₄* + H*, by C–H scission", "doubts": ["Some of these results are doubtful; see the notes after them."], "r²SCAN+rVV10": {"top_eV": -0.35, "reaction_energy_eV": -1.03}, "notes_on_the_results": {"doubts": ["Its reaction energy is that of a lower form of the product, to which no way was calculated."]}}]}, "InGaZnO₄": {"cell": "2.33 nm², 210 atoms before the gas, 1×1 k-points and 540 eV", "doubts": ["Some of these results are doubtful; see the notes after them."], "whole_molecule": {"held_by": "1 bond between its Hf and the face's O, 1 bond between its O and the face's Ga and 1 hydrogen bond between its O and the face's H", "shortest_distances_Å": {"its Hf to the face's O": 2.0, "its O to the face's Ga": 1.87, "its O to the face's H": 1.74}, "its_most_stretched_bond": "Hf–O, by 20%", "bader_charge_of_the_bound_molecule_e": 0.03, "binding_energy_eV": {"r²SCAN+rVV10": -2.77, "rev-vdW-DF2": -2.28, "optB88-vdW": -2.88, "HSE06-D3(BJ)": -2.65, "ωB97M-V": -2.87, "spread": "0.60 eV (22%)"}, "vibrations": "calculated", "desorption": {"log10_prefactor_per_second_at_250_C": 22.6, "log10_rate_constant_per_second": {"r²SCAN+rVV10": [-9.2, -3.1, 1.0], "rev-vdW-DF2": [-3.4, 1.6, 5.0], "optB88-vdW": [-10.5, -4.1, 0.1], "HSE06-D3(BJ)": [-7.8, -2.0, 2.0], "ωB97M-V": [-10.4, -4.1, 0.2], "spread": [7.1, 5.7, 4.9]}}}, "fastest_reaction_by_r²SCAN+rVV10_at_250_C": {"equation": "O–H* + Hf(OtBu)₄ → O–Hf(OtBu)₃* + tBuOH", "sort": "exchange of its OtBu with the face's O–H", "lengths_at_its_top_Å": {"O–H, parting": 1.28, "H–O, forming": 1.15, "Hf–O, forming": 2.05}, "barrier_eV": {"r²SCAN+rVV10": 0.29, "rev-vdW-DF2": 0.19, "optB88-vdW": 0.18, "HSE06-D3(BJ)": 0.3, "ωB97M-V": 0.33, "spread": "0.15 eV (52%)"}, "top_eV": {"r²SCAN+rVV10": -2.48, "rev-vdW-DF2": -2.08, "optB88-vdW": -2.7, "HSE06-D3(BJ)": -2.35, "ωB97M-V": -2.54, "spread": "0.62 eV (25%)"}, "reaction_energy_with_the_by_product_in_the_gas_eV": {"r²SCAN+rVV10": -2.0, "rev-vdW-DF2": -1.61, "optB88-vdW": -2.01, "HSE06-D3(BJ)": -1.91, "ωB97M-V": -2.11, "spread": "0.50 eV (25%)"}, "desorption_barrier_of_the_by_product_eV": {"r²SCAN+rVV10": 0.56, "rev-vdW-DF2": 0.51, "optB88-vdW": 0.75, "HSE06-D3(BJ)": 0.51, "ωB97M-V": 0.6, "spread": "0.24 eV (43%)"}, "vibrations": "calculated", "log10_prefactor_per_second_at_250_C": 11.7}, "log10_rate_of_the_fastest_reaction_per_site_per_second": {"r²SCAN+rVV10": [4.1, 4.0, 4.0], "rev-vdW-DF2": [4.1, 4.0, 4.0], "optB88-vdW": [4.1, 4.0, 4.0], "HSE06-D3(BJ)": [4.1, 4.0, 4.0], "ωB97M-V": [4.1, 4.0, 4.0], "spread": [0.0, 0.0, 0.0]}, "other_reactions": [{"equation": "Hf(OtBu)₄ → Hf(OtBu)₃* + OtBu*, with one of the face's OH pulled off it and onto the Hf in the product's settled form", "doubts": ["Some of these results are doubtful; see the notes after them."], "r²SCAN+rVV10": {"top_eV": -1.19, "reaction_energy_eV": -1.82}, "notes_on_the_results": {"doubts": ["At 250 °C its product mostly falls back.", "Another proposed path, which might be lower, came to nothing in DFT.", "A path with a saddle 0.18 eV lower was passed over, for its poorer product or its other stages.", "Its reaction energy is that of a lower form of the product, to which no way was calculated."]}}], "notes_on_the_results": {"doubts": ["The face has rearranged under the bound molecule, in that 1 of its Ga–O bonds parted. The binding includes that, and no barrier to it was searched for.", "The bound molecule has a bond far longer than in the gas (Hf–O, by 20%), so it's only loosely called whole."]}}}, "comparison": {"about": "These are calculated steps on ideal slabs, and no forecast of whether or where a film grows, even where the methods agree. A rule that we built on such steps called 22 of 50 published cases of selective deposition rightly (44%), where always saying “no selectivity” gets 25. What follows comes from the same states as the rates above. The precursor's uptake is how often an empty site gains it for at least a second. Where the bound molecule stays that long, every collision is assumed to count, less any that a calculated saddle before that state turns back. Otherwise it's the collisions times the chance of its likeliest reaction that leaves its central atom there. It has a range where a product can fall back or carry that atom off, or where the whole molecule, if it ignored its neighbours, would fill most sites but leaves within a second, as the further step that uses that state up takes a second or no time. Where r²SCAN+rVV10 has a by-product leave within that second, its calculated exit is the further step, and gives no range.", "log10_of_the_precursor's_uptake_on_Cu(111)_over_that_on_InGaZnO₄": {"r²SCAN+rVV10": [0.0, -1.0, "-3.9 to -0.2"], "rev-vdW-DF2": [-5.1, "-7.8 to -4.9", "-9.7 to -5.4"], "optB88-vdW": [-0.5, "-4.0 to -1.0", "-6.5 to -2.1"], "spread": [5.1, 6.8, 5.8]}, "at_250_C": "By r²SCAN+rVV10, on Cu(111) the precursor is taken up by reacting (Hf(OtBu)₄ → Hf(OtBu)₃* + OtBu*), at about 10^3 s⁻¹. On InGaZnO₄ the precursor binds by 2.8 eV and stays, and is assumed to be taken up at every collision, which is an upper limit, as any barrier on its way in is left out. On InGaZnO₄ its bound state already has a bond far longer than in the gas, and so is partly reacted. On InGaZnO₄ the face has to rearrange to reach its bound state. Its calculated uptake is at least tenfold faster on InGaZnO₄ by all 3 methods. It's over 1 s⁻¹ on both by r²SCAN+rVV10 and optB88-vdW."}, "run_times": {"about": "Measured hours of all the calculations that this pair draws on, most of which other records share. A card is a GPU.", "programs": ["dft", "dft", "PET-MAD-S 1.6.0", "dft-python", "simple-dftd3 1.7"], "r²SCAN+rVV10": {"core_hours": 2958.89}, "rev-vdW-DF2": {"core_hours": 114.98}, "optB88-vdW": {"core_hours": 153.38}, "HSE06-D3(BJ)": {"core_hours": 101.18}, "ωB97M-V": {"core_hours": 254.08, "card_hours": 0.01}, "searches, and other runs": {"core_hours": 382.45, "card_hours": 0.14}}}